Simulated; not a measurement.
{"formula": "Li4HfIrO6", "space_group": "C2", "property": "electric field gradients and quadrupole couplings", "method": {"name": "r²SCAN", "program": "dft", "known_error": "These runs use the DFT code's usual PAW data, as the ground state did."}, "notes": ["The gradients are for atoms at rest. Vzz is the tensor's principal value of largest size. A coupling is the size of eQVzz/h, for the isotope's tabulated quadrupole moment Q (Stone, IAEA, INDC(NDS)-0833, 2021). A site's number counts its element's sites in the structure's order.", "Spin–orbit coupling is left out, which can move the gradients at and beside Hf and Ir. In our tests it moved some heavy elements' by next to nothing, and Bi's in Bi₂Se₃ by over half.", "The gradients are those of the magnetic state, whose order, uneven filling of the orbitals or slight distortion can give a site a gradient or an asymmetry that the structure's symmetry forbids. Where it makes a site's atoms differ, the largest is given. An NQR line leaves out the hyperfine field of that order, which would split it.", "The gradient at Ir depends on how its open d shell is filled, which spin–orbit coupling, left out here, can change. In our tests on four salts of Fe with nearly degenerate d orbitals, the splittings were mostly 1.6 to 3 times too large.", "The remaining notes are on the crystal's structure and ground state.", "The magnetic orders were compared without spin–orbit coupling, which is strong on Ir, and can change which is lowest.", "r²SCAN can choose the wrong magnetic order, or give one to a crystal that really has none."], "caution": "Some of these results are doubtful; see the notes after them.", "structure": {"cell": {"a": 5.183, "b": 8.919, "c": 5.192, "beta": 108.77}, "sites": [["Li", "2a", 0, 0, 0], ["Li", "2a", 0, 0.3107, 0], ["Li", "2a", 0, 0.6343, 0], ["Li", "2b", 0, 0.153, 0.5], ["Hf", "2b", 0, 0.8125, 0.5], ["Ir", "2b", 0, 0.4881, 0.5], ["O", "4c", 0.2407, 0.6496, 0.749], ["O", "4c", 0.2455, 0.4837, 0.2696], ["O", "4c", 0.2453, 0.3283, 0.7364]], "relaxed_in": "r²SCAN", "starting_structure": "a calculated one from the Open Quantum Materials Database"}, "values": {"sites": {"Li1": {"Vzz_1e21_V_per_m2": 0.114, "asymmetry": 0.06, "isotope": "7Li", "quadrupole_coupling_size_MHz": 0.111, "highest_NQR_line_MHz": 0.055}, "Li2": {"Vzz_1e21_V_per_m2": 0.056, "asymmetry": 0.93, "isotope": "7Li", "quadrupole_coupling_size_MHz": 0.054, "highest_NQR_line_MHz": 0.031}, "Li3": {"Vzz_1e21_V_per_m2": -0.086, "asymmetry": 0.41, "isotope": "7Li", "quadrupole_coupling_size_MHz": 0.084, "highest_NQR_line_MHz": 0.043}, "Li4": {"Vzz_1e21_V_per_m2": -0.064, "asymmetry": 0.63, "isotope": "7Li", "quadrupole_coupling_size_MHz": 0.062, "highest_NQR_line_MHz": 0.033}, "Hf": {"Vzz_1e21_V_per_m2": -4.27, "asymmetry": 0.3, "isotope": "177Hf", "quadrupole_coupling_size_MHz": 348, "highest_NQR_line_MHz": 73.9}, "Ir": {"Vzz_1e21_V_per_m2": -34.0, "asymmetry": 0.49, "Vzz_axis": "along b", "isotope": "191Ir", "quadrupole_coupling_size_MHz": 671, "highest_NQR_line_MHz": 349}, "O1": {"Vzz_1e21_V_per_m2": 9.37, "asymmetry": 0.2, "isotope": "17O", "quadrupole_coupling_size_MHz": 5.8, "highest_NQR_line_MHz": 1.72}, "O2": {"Vzz_1e21_V_per_m2": 8.11, "asymmetry": 0.66, "isotope": "17O", "quadrupole_coupling_size_MHz": 5.02, "highest_NQR_line_MHz": 1.4}, "O3": {"Vzz_1e21_V_per_m2": 9.57, "asymmetry": 0.2, "isotope": "17O", "quadrupole_coupling_size_MHz": 5.92, "highest_NQR_line_MHz": 1.76}}}, "ground_state": {"method": "r²SCAN", "program": "dft", "energy_above_hull_meV_per_atom": 42, "magnetic_order": "antiferromagnetic"}, "notes_on_the_results": {"notes": ["By Löwdin's projections in the DFT code, Ir's d orbitals hold 7.07 electrons, and dxy + dx²−y² − (dxz + dyz)/2 − dz² is −0.52, with z along the axis of Vzz. These counts move charge from anions to cations, so they compare only between sites with like neighbours, and to about 0.03 electron. A positive imbalance makes Vzz more positive, but uneven p orbitals, which aren't counted, often outweigh it.", "The gradient at Ir is less sure than the known error says.", "Where the asymmetry is near 1, Vzz's sign and axis say little.", "The remaining notes are on the crystal's structure and ground state.", "Without a U, the gap in r²SCAN of a compound with moments on an open d shell can be several times too narrow.", "We don't give the band gap with spin–orbit coupling, which is in doubt."]}, "run_times": {"this_property": ["r²SCAN single point with electric field gradients (24 atoms, 450 k-points, spin-polarised): 7.2 min on 16 vCPUs (Intel Xeon).", "r²SCAN single point (24 atoms, 450 k-points, spin-polarised): 3.1 min on 16 vCPUs (AMD EPYC).", "Together these used 2.7 vCPU-hours."]}}